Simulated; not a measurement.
{"formula": "Sr2IrPtSn4", "space_group": "Amm2", "property": "Mössbauer parameters", "of": {"nucleus": "193Ir"}, "method": {"name": "r²SCAN", "program": "dft", "known_error": "These runs use's own PAW data, which differ from the ground state's."}, "notes": ["Spin–orbit coupling is left out, which can move the gradients at and beside Ir, Pt and Sn. In our tests it moved some heavy elements' by next to nothing, and Bi's in Bi₂Se₃ by over half."], "values": {"sites": {"Ir": {"isomer_shift_mm_per_s": -0.37, "quadrupole_splitting_mm_per_s": -1.47, "Vzz_1e21_V_per_m2": -9.47, "asymmetry": 0.23, "Vzz_axis": "along b"}}}, "structure": {"cell": {"a": 7.682, "b": 4.379, "c": 11.795}, "sites": [["Sr", "2a", 0, 0, 0], ["Sr", "2b", 0.5, 0, 0.1202], ["Ir", "2a", 0, 0, 0.2726], ["Pt", "2b", 0.5, 0, 0.8462], ["Sn", "4c", 0.1983, 0, 0.7151], ["Sn", "4c", 0.2955, 0, 0.4049]], "relaxed_in": "r²SCAN", "starting_structure": "a calculated one from the Open Quantum Materials Database"}, "ground_state": {"method": "r²SCAN", "program": "dft", "energy_above_hull_meV_per_atom": 9, "magnetic_order": "none"}, "notes_on_the_results": {"notes": ["The parameters are for atoms at rest. Velocities are for the γ ray of 73 keV. The splitting has the sign of eQVzz, for the ground level's tabulated quadrupole moment Q of +751 mb (Stone, IAEA, INDC(NDS)-0833, 2021).", "By Löwdin's projections in the DFT code, Ir's d orbitals hold 8.23 electrons, and dxy + dx²−y² − (dxz + dyz)/2 − dz² is −0.02, with z along the axis of Vzz. These counts move charge from anions to cations, so they compare only between sites with like neighbours, and to about 0.03 electron. A positive imbalance makes Vzz more positive, but uneven p orbitals, which aren't counted, often outweigh it.", "The isomer shift is against Ir metal, from the density at the nucleus by a straight line that is fitted to the measured shifts of 7 sites. So few sites make the known error itself unsure, and five of them are complex ions, which we calculated in salts of our own choice."]}, "run_times": {"this_property": ["r²SCAN single point with electric field gradients (8 atoms, 2,058 k-points): 4.5 min on 4 vCPUs (Intel Xeon).", "r²SCAN single point with electric field gradients on a coarser k-mesh as a check (8 atoms, 960 k-points): 83 s on 4 vCPUs (Intel Xeon).", "r²SCAN single point (8 atoms, 540 k-points): 57 s on 4 vCPUs (AMD EPYC).", "Together these used 27 vCPU-minutes."]}}